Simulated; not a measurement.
{"material": "amorphous Ge₄₈Se₂₃Te₂₁S₈", "family": "selector and phase-change alloys", "design": {"base": "Ge", "second": "S", "second_percent": 8, "third": "Te", "third_percent": 21, "fourth": "Se", "fourth_percent": 23}, "nominal_atomic_percent": {"Ge": 48.0, "S": 8.0, "Se": 23.0, "Te": 21.0}, "method": "One cell of this glass, which learned potentials quenched from the melt and DFT then relaxed. One cell's values scatter about the glass's. The melts were cooled under a load, which was chosen to bring six trial glasses near their measured densities. So fast a quench leaves more disorder than a real glass has, and the composition may really crystallise or unmix. VASP then calculated the cells in r²SCAN+rVV10 at one k-point, without spin. A cell counts as relaxed if no force is over 0.15 eV/Å. A learned potential proposes how the ions follow a strain or a field, and directions in which it slides are pinned. That can leave one cell's modulus a fifth too high. The moduli are Voigt's averages, an upper bound. Neighbours are counted within 0.4 Å of the sum of their covalent radii but not across four-membered rings, and their means are over the atoms. The mean bond length averages each kind of bond's median. The formation energy is from the elements' crystals and molecules, whose runs had their own cutoff and k-meshes, with no correction. The electrons' responses are plain r²SCAN's. The spectrum is of independent electrons on a finer mesh, with the empty bands raised by HSE06's shift. Tauc's line is fitted where α is 100,000 to 400,000 per cm. The index is at 1550 nm, from that spectrum alone. The index leaves out the defects' absorption, below the Tauc gap or under 0.25 eV in r²SCAN. A nearly gapless cell's index can be a fifth from the others'.", "check_against_measurements": {"summary": "Against measurements on chalcogenide films and glasses, this method's mean error, and its root-mean-square error in a change, were: density 3% low and 4% (32 cases, and 1 with no value); Young's modulus 14% low and 20% (32 cases); index 7% high and 11% (18 cases); dielectric constant κ 4% high and 24% (8 cases, and 2 with no value); Tauc gap 22% low and 29% (27 cases). Over amorphous materials of all sorts, they were 1% high and 2% for 50 bond lengths, and 1% high and 13% for 53 coordination numbers. Between like materials the Tauc gap did no better than predicting no change. There were too few cases to judge dielectric constant κ. No formation energy or thermal conductivity was compared.", "properties": {"density": {"bar": "met", "least_change_taken_as_resolved": "10%"}, "Young's modulus": {"bar": "missed, with an error in a change of 20%, against a bar of 13% and 44% for predicting no change", "least_change_taken_as_resolved": "22%"}, "refractive index": {"bar": "missed, with an error in a change of 11%, against a bar of 3.5% and 22% for predicting no change", "least_change_taken_as_resolved": "13%"}, "mean bond length": {"bar": "missed, with an error in a change of 2.7% among films, against a bar of 2% and 22% for predicting no change", "least_change_taken_as_resolved": "4%"}, "mean coordination number": {"bar": "missed, with an error in a change of 13% (15% among films), against a bar of 10% and 69% for predicting no change", "least_change_taken_as_resolved": "17%"}}, "failed": {"Tauc gap, between like materials": "an error in a change of 29%, against a bar of 9% and 24% for predicting no change"}}, "atoms_in_the_cell": {"Ge": 48, "S": 8, "Se": 23, "Te": 21}, "density_g_per_cm3": 4.993, "youngs_modulus_gpa": 31.006, "mean_coordination": 2.98, "mean_bond_length_angstrom": 2.556, "formation_energy_ev_per_atom": -0.063, "bulk_modulus_gpa": 25.557, "shear_modulus_gpa": 11.946, "failures": [], "structure_from_the_learned_potential": {"cubic_cell_side_angstrom": 13.987, "positions_angstrom": {"Ge": [[12.481, 10.041, 12.251], [8.42, 8.118, 8.998], [8.781, 1.21, 2.274], [5.635, 5.128, 8.812], [12.696, 12.587, 10.378], [12.094, 12.582, 1.285], [4.592, 12.776, 7.45], [9.896, 5.929, 9.382], [0.639, 4.902, 6.096], [4.407, 1.278, 3.85], [4.581, 9.896, 4.766], [12.035, 4.483, 8.509], [4.869, 6.218, 6.618], [11.617, 11.765, 8.362], [4.493, 8.944, 9.148], [7.825, 6.651, 4.261], [3.59, 3.24, 0.19], [5.313, 11.566, 2.151], [6.118, 0.822, 7.348], [0.716, 10.01, 7.584], [1.473, 12.863, 3.16], [5.908, 9.024, 13.044], [8.312, 0.742, 6.046], [1.32, 2.496, 2.5], [3.497, 0.57, 13.961], [10.347, 7.238, 1.783], [5.678, 11.477, 13.618], [11.728, 13.392, 4.984], [7.733, 2.198, 10.575], [12.358, 1.853, 4.688], [11.179, 5.481, 5.077], [11.973, 5.217, 12.778], [2.789, 1.889, 8.457], [8.181, 7.712, 12.633], [9.717, 9.171, 5.405], [6.647, 1.785, 12.885], [9.994, 11.609, 4.507], [8.083, 10.461, 7.374], [3.429, 8.57, 1.145], [11.296, 8.235, 10.825], [3.976, 4.644, 10.754], [1.712, 11.314, 13.59], [2.453, 6.564, 6.316], [7.96, 12.822, 1.82], [2.381, 8.414, 4.68], [11.941, 2.436, 10.481], [2.092, 5.938, 11.968], [10.373, 1.026, 13.316]], "S": [[3.444, 11.594, 5.905], [3.012, 10.711, 1.732], [12.827, 6.151, 6.803], [6.389, 0.689, 9.594], [4.719, 13.921, 1.86], [9.971, 11.672, 2.183], [9.033, 9.187, 11.007], [13.079, 12.314, 3.43]], "Se": [[0.379, 9.551, 5.207], [5.74, 8.203, 1.346], [2.592, 13.507, 8.562], [4.52, 2.636, 6.994], [13.677, 0.725, 10.225], [9.535, 8.888, 0.298], [1.608, 4.611, 13.915], [8.87, 5.465, 2.468], [11.174, 12.078, 12.112], [11.116, 1.739, 2.504], [9.899, 0.993, 10.761], [3.108, 2.418, 10.76], [1.704, 1.009, 4.424], [6.266, 7.227, 10.004], [8.581, 2.644, 0.238], [9.076, 6.489, 6.28], [5.457, 8.552, 6.848], [9.358, 12.308, 8.436], [7.836, 8.959, 3.847], [12.348, 6.259, 0.86], [3.729, 3.435, 2.665], [5.674, 5.652, 4.447], [13.13, 12.676, 6.808]], "Te": [[13.573, 6.145, 10.887], [0.427, 2.737, 7.587], [3.976, 12.707, 12.091], [7.475, 12.316, 5.057], [0.965, 13.842, 0.522], [7.349, 2.395, 4.074], [12.57, 2.697, 13.112], [1.789, 7.567, 8.583], [13.826, 4.484, 3.676], [11.976, 9.182, 8.287], [1.887, 7.044, 2.503], [5.565, 4.573, 12.915], [10.714, 2.955, 6.531], [13.263, 10.055, 0.747], [3.179, 8.493, 12.477], [6.053, 11.312, 9.13], [8.07, 3.963, 8.52], [7.875, 12.806, 13.102], [9.501, 5.218, 11.927], [0.628, 10.911, 10.884], [11.715, 8.2, 3.773]]}}, "structure_relaxed_by_dft": {"cubic_cell_side_angstrom": 13.993, "positions_angstrom": {"Ge": [[12.545, 9.954, 12.235], [8.419, 8.011, 8.897], [8.973, 1.297, 2.345], [5.683, 4.888, 8.739], [12.695, 12.581, 10.377], [12.076, 12.59, 1.25], [4.523, 12.76, 7.562], [9.986, 5.992, 9.553], [0.682, 4.918, 6.197], [4.504, 1.067, 3.829], [4.603, 9.812, 4.871], [12.122, 4.502, 8.644], [4.992, 6.129, 6.587], [11.668, 11.844, 8.293], [4.6, 8.859, 9.263], [7.795, 6.735, 4.131], [3.635, 3.135, 0.08], [5.31, 11.352, 2.053], [6.005, 0.84, 7.369], [1.162, 10.412, 7.395], [1.446, 12.746, 3.017], [5.759, 8.563, 12.757], [8.31, 0.743, 6.196], [1.435, 2.29, 2.543], [3.608, 0.48, 13.905], [10.452, 7.368, 1.778], [5.804, 11.142, 13.516], [11.834, 13.61, 4.951], [7.591, 2.14, 10.687], [12.364, 2.086, 4.597], [11.313, 5.533, 5.062], [11.805, 5.325, 12.84], [2.671, 1.905, 8.444], [8.319, 8.11, 12.655], [9.736, 9.093, 5.5], [6.593, 1.39, 13.031], [10.113, 11.703, 4.632], [8.071, 10.618, 7.343], [3.414, 8.373, 1.112], [11.277, 8.296, 10.634], [3.658, 4.85, 10.539], [1.662, 11.363, 13.575], [2.543, 6.576, 6.39], [8.051, 12.9, 1.998], [2.444, 8.382, 4.716], [11.781, 2.363, 10.371], [1.901, 5.682, 12.181], [10.292, 0.944, 13.342]], "S": [[3.345, 11.408, 6.126], [3.079, 10.52, 1.729], [12.876, 6.24, 6.777], [6.023, 0.911, 9.645], [4.709, 13.698, 1.81], [10.019, 11.643, 2.308], [9.071, 9.319, 10.844], [13.101, 12.425, 3.397]], "Se": [[0.522, 9.709, 5.157], [5.738, 8.005, 1.182], [2.543, 13.529, 8.7], [4.347, 2.583, 6.861], [13.643, 0.715, 10.452], [9.82, 9.088, 0.247], [1.48, 4.287, 0.104], [8.821, 5.675, 2.246], [11.154, 11.935, 12.055], [11.169, 2.327, 2.453], [9.791, 0.898, 10.832], [2.77, 2.589, 10.71], [1.814, 0.768, 4.443], [6.372, 7.011, 9.983], [8.473, 2.563, 0.234], [9.108, 6.53, 6.17], [5.551, 8.487, 6.922], [9.394, 12.415, 8.416], [7.821, 9.063, 3.884], [12.397, 6.254, 0.924], [3.888, 3.201, 2.559], [5.627, 5.796, 4.27], [13.178, 12.983, 6.831]], "Te": [[13.506, 6.15, 10.969], [0.316, 2.608, 7.461], [4.12, 12.586, 12.079], [7.497, 12.334, 5.058], [0.964, 13.945, 0.411], [7.398, 2.348, 4.149], [12.364, 2.792, 12.996], [1.873, 7.822, 8.56], [13.966, 4.333, 3.746], [12.074, 9.269, 8.214], [1.911, 6.951, 2.614], [5.289, 4.713, 12.701], [10.754, 3.087, 6.513], [13.352, 10.154, 0.777], [2.399, 8.275, 12.687], [6.149, 11.393, 9.182], [8.234, 3.846, 8.668], [7.865, 12.862, 13.202], [9.237, 5.543, 12.147], [0.666, 10.949, 10.863], [11.756, 8.382, 3.777]]}}, "run_times": ["melt and quench on a learned NEP in LAMMPS, and an anneal on PET-MAD-S 1.6, 6 runs (100 atoms): 1,401 to 1,432 s each on 4 vCPUs (AMD EPYC).", "r²SCAN+rVV10 relaxation in VASP, 6 runs (100 atoms): 468 to 1,188 s each on 16 vCPUs (AMD EPYC, Intel Xeon).", "r²SCAN response to a field in VASP, 4 runs (100 atoms): 1,997 to 2,566 s each on 16 vCPUs (AMD EPYC).", "r²SCAN+rVV10 force constants in VASP, 4 runs (100 atoms): 430 to 620 s each on 16 vCPUs (AMD EPYC, Intel Xeon).", "r²SCAN+rVV10 elastic constants in VASP, 6 runs (100 atoms): 687 to 1,307 s each on 16 vCPUs (AMD EPYC, Intel Xeon).", "HSE06 levels in VASP, 4 runs (100 atoms): 132 to 246 s each on 16 vCPUs (AMD EPYC, Intel Xeon).", "r²SCAN optical spectrum in VASP, 4 runs (100 atoms): 458 to 880 s each on 16 vCPUs (AMD EPYC)."]}